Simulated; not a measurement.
{"title": "HCl breaking the Si–Si back bond of (*Si)(*SiH)₂SiF, on Si(110), with one H on each top Si atom", "sort": "cleavage of a back bond", "process": "chemical etching, by neutral molecules or atoms in a vacuum, with no ions, light or solvent", "equation": "(*Si)(*SiH)₂SiF + HCl(g) → (*SiH)₂SiClF + *SiH", "notation": "A star marks an atom that is bound to the rest of the solid, a dot a dangling bond, and (g) one molecule or atom in the gas.", "surface": "Si(110), with one H on each top Si atom. On the reacting Si atom, F took the place of H.", "molecules": ["HCl, hydrogen chloride"], "series": [{"series": "A molecule breaks one of a surface atom's bonds (the proton's relay: none; the surface: Si(110), with one H on each top Si atom; the site: 1; the bond: to *Si (a back bond); the atom's end groups: F; the atom's bonds to the solid: 3)", "what_changes": "the etchant", "here": "HCl"}, {"series": "A molecule breaks one of a surface atom's bonds (the etchant: HCl; the proton's relay: none; the surface: Si(110), with one H on each top Si atom; the site: 1; the atom's end groups: F; the atom's bonds to the solid: 3; the kind of bond: one to the solid)", "what_changes": "the bond", "here": "to *Si (a back bond)"}, {"series": "A molecule breaks one of a surface atom's bonds (the etchant: HCl; the proton's relay: none; the surface: Si(110), with one H on each top Si atom; the site: 1; the bond: to *Si (a back bond); the atom's bonds to the solid: 3)", "what_changes": "the atom's end groups", "here": "F"}, {"series": "A molecule breaks one of a surface atom's bonds (the etchant: HCl; the proton's relay: none; the atom's end groups: F; the atom's bonds to the solid: 3; the kind of bond: one to the solid)", "what_changes": "the surface and its site, and where an atom has unlike bonds the one that breaks", "here": "Si(110), with one H on each top Si atom; site 1; (*Si)(*SiH)₂SiF; bond to *Si (a back bond)"}, {"series": "A molecule breaks one of a surface atom's bonds (the etchant: HCl; the proton's relay: none; the surface: Si(110), with one H on each top Si atom; the site: 1; the atom's end groups at first: F; the kind of bond: one to the solid; the earlier steps' gas: HF)", "what_changes": "the number of earlier steps on that atom, and where an atom has unlike bonds the one that breaks", "here": "0, (*Si)(*SiH)₂SiF, bond to *Si (a back bond)"}], "method": {"slab": "The slab was cut from the bulk crystal, with 5 atomic layers and an H-capped back. The lowest layer and its H are held. For this record DFT relaxed all but the 24 held atoms of the slab's 84 (Si₆₀H₂₃F), in a periodic cell of 11.53 by 10.87 Å at 90° (1.25 nm²) that is 25 Å high. The cell's sides and the held atoms' places were set beforehand, with our DFT code, another plane-wave PAW code.", "dft": "Plane-wave PAW DFT in VASP 6.6.1, with a cutoff of 500 eV, a 2×2 mesh of k-points shifted from Γ by 0.5 and 0.5 of a step, Gaussian smearing of 0.01 eV and a dipole correction. Each gas is one molecule in a box, at the same cutoff. The PAW datasets are VASP's Cl_h, F_GW_new, H_GW and Si, whose projectors are applied in real space on slabs. Structures were converged on r²SCAN+rVV10's own forces, to 0.03 eV/Å unless a doubt says otherwise, by our optimiser, in which a learned potential only chooses the next point. Each energy is then a single point from a fresh start, with its total moment held at a whole number. Where a closed shell on a slab had orbitals that polarise easily, or a narrow gap, a start with opposed moments was tried too, and a triplet if that won, if the gap was narrow or, in r²SCAN+rVV10, if one atom had filled and empty levels close together. A molecule with a small gap was tried at other total moments. Other methods began from r²SCAN+rVV10's moments, and on a slab kept an open shell's total. The lowest state is given, and that search can miss a lower one. The values in HSE06-D3(BJ), rev-vdW-DF2 and RPBE are such single points on r²SCAN+rVV10's structures, and not those methods' own minima or saddles. RPBE has no dispersion term, so can put a state that dispersion binds, as it does a large adsorbed molecule, far too high. Short launches in RPBE start each run, seed its spins, and print the charges of r²SCAN+rVV10's orbitals, which they then hold still. Their energies and forces, of which VASP can warn, aren't used. HSE06's exact exchange is on VASP's coarser grid (PRECFOCK = Fast), which by an estimate puts about 1% of such cases off by 0.02 to 0.05 eV, or over 10% of a small value.", "search": "Paths were searched with the potential PET-MAD (PET-MAD-S 1.6, learned from r²SCAN without spin), with D3(BJ) added. From 1 choice of reacting atoms it relaxed 99 poses with the bonds half made, tried to climb from 5 of them to saddles, and drove the bonds from 10 other starts, and found 11 paths, repeats included. 4 of the lowest paths were then tried in DFT. The record gives one that runs downhill from the gas if there is one, and otherwise the lowest, preferring those without side reactions. Each saddle has a negative curvature in DFT, and was followed down on both sides. A lower path, or another reaction altogether, may exist. Any barrier between the gas and the path's start wasn't searched for in DFT. Beside those counts, a second search from 22 new starts, with another learned potential, offered DFT one further path. The lowest product was also sought by a second search, from new starts.", "clusters": "A value “on a cluster” is the slab's in HSE06-D3(BJ), plus the named method's less HSE06-D3(BJ)'s on H16ClFSi7, which is cut from each structure around the reacting atoms, with H on its 13 cut bonds. A gas is its own cluster. Those runs are PySCF's, all-electron and scalar-relativistic (X2C), with density fitting and no counterpoise correction. The functionals are in x2c-TZVPPall with added diffuse functions, and the VV10 and rVV10 terms are evaluated on densities that were converged without them. CCSD(T) is on restricted Hartree–Fock orbitals in x2c-TZVPPall, with a frozen core, and without the empty natural orbitals that MP2 and HSE06 hardly fill. MP2 adds those orbitals and the step to x2c-QZVPPall with diffuse functions, without extrapolating. Whatever the cluster leaves out, such as most of a molecule's binding by dispersion, stays the hybrid's. As a test of the cut, the change from r²SCAN+rVV10 to HSE06-D3(BJ) in the barrier differs by 0.05 eV between cluster and slab, or 2% of that value. In six steps of deposition, ωB97M-V's values on a cluster lay a mean 0.07 eV (6%) from its values on the whole slab in our DFT code, mostly binding more, and 0.19 eV (25%) for one adsorption.", "zero_point_terms": "They are harmonic, from the vibrations of 12 atoms at and around the reacting bonds, with all the others held. DFT's are from central differences of 0.03 Å, which soften the turning of an X–H, so that a free H₂'s or HF's reads up to about 200i cm⁻¹. "}, "known_errors": ["Where 17 saddles from the same search were set against experiments, mostly for small molecules on silicon and metals, r²SCAN+rVV10's energy from the gas was off by 0.38 eV on average (70% of their mean size), and too low in 16. Against seven measured activation energies of eliminations from silanes, halodisilanes and germanes in the gas, r²SCAN+rVV10 with zero-point terms was off by 0.18 eV on average (8%), and missed our mark on the changes between like reactions (0.28 eV off, or about 100% of their mean size). On those molecules ωB97M-V (7%) and CCSD(T) (5%) met our marks. The highest step of one atom's removal didn't predict the measured activation energies of eight whole etches of Si and SiO₂, and missed our mark. Three of those, all by halogens or their atoms, had a stage for which no path to a stable product was found, and the other five were off by 0.8 eV on average (about 80%). These checks, and any counts of repeated searches, are from calculations in our DFT code, another code. The quickest 26 of 28 steps that were searched afresh in both codes had the same sort of outcome, though in one a search found only a part of the path. Their r²SCAN+rVV10 barriers and other energies differed by a mean 0.018 eV (under 2%), and by at most 0.05 eV but for two reaction energies (0.13 and 0.28 eV), whose searches probably found different products. The other 2 weren't compared.", "In a random 44 steps with a whole barrier, a harder search from another seed moved that by a mean 0.04 eV (3%), and lowered no highest saddle by over 0.05 eV, but in two it found only a barrier 0.3 or 0.5 eV (5 or 48%) higher. Of eight with a partial or stray path, it lowered one by 1.05 eV (75% of those barriers' mean). Of 11 with no barrier, it gave a saddle in one. ", "Energies are electronic ones, extrapolated to no smearing, with no zero-point, thermal or entropy terms and no spin–orbit coupling. They hold for this slab and coverage, and the slab's size wasn't varied for this case."], "reacting_bonds": {"mechanism_searched": "The reacting Si atom gains Cl, and the Si atom from which it parts gains H.", "site_and_mechanism": "directly", "bonds_to_form": ["Si49–Cl85", "Si46–H86"], "bonds_to_break": ["Cl85–H86", "Si49–Si46"]}, "outcome": "One saddle was found on the path.", "values": [{"quantity": "barrier", "definition": "The energy of the saddle less that of the path's start.", "eV": {"r²SCAN+rVV10": 2.08, "CCSD(T) on a cluster": 2.42, "HSE06-D3(BJ)": 2.16, "rev-vdW-DF2": 1.96, "RPBE": 2.36, "ωB97M-V on a cluster": 2.34}, "agreement": "The slab's 3 methods with dispersion span 0.20 eV, or 10% of r²SCAN+rVV10's value.", "zero_point_term_to_add_eV": {"r²SCAN+rVV10": -0.09}}, {"quantity": "saddle's energy from the gas", "definition": "The energy of the saddle less that of the reactants apart. It's negative where the saddle lies below the gas's level.", "eV": {"r²SCAN+rVV10": 1.85, "CCSD(T) on a cluster": 2.19, "HSE06-D3(BJ)": 1.91, "rev-vdW-DF2": 1.74, "RPBE": 2.35, "ωB97M-V on a cluster": 2.11}, "agreement": "The slab's 3 methods with dispersion agree on the sign, and span 0.17 eV, or 9% of r²SCAN+rVV10's value. RPBE, without dispersion, has the same sign as r²SCAN+rVV10.", "zero_point_term_to_add_eV": {"r²SCAN+rVV10": -0.06}}, {"quantity": "reverse barrier", "definition": "The energy of the saddle less that of the path's end.", "eV": {"r²SCAN+rVV10": 2.48, "CCSD(T) on a cluster": 2.77, "HSE06-D3(BJ)": 2.46, "rev-vdW-DF2": 2.32, "RPBE": 2.53, "ωB97M-V on a cluster": 2.79}, "agreement": "The slab's 3 methods with dispersion span 0.16 eV, or 6% of r²SCAN+rVV10's value.", "zero_point_term_to_add_eV": {"r²SCAN+rVV10": -0.11}}, {"quantity": "adsorption energy", "definition": "The energy of the path's start less that of the reactants apart. It's negative where the gas binds, before it reacts. Only places near the reacting sites were searched.", "eV": {"r²SCAN+rVV10": -0.23, "CCSD(T) on a cluster": -0.23, "HSE06-D3(BJ)": -0.25, "rev-vdW-DF2": -0.23, "RPBE": -0.01, "ωB97M-V on a cluster": -0.23}, "agreement": "The slab's 3 methods with dispersion agree on the sign, and span 0.02 eV, or 9% of r²SCAN+rVV10's value.", "zero_point_term_to_add_eV": {"r²SCAN+rVV10": 0.03}}, {"quantity": "reaction energy", "definition": "The energy of the path's end less that of the reactants apart. It's negative where the step releases energy. The product is the minimum in which this path ends, and may not be the lowest.", "eV": {"r²SCAN+rVV10": -0.63, "CCSD(T) on a cluster": -0.58, "HSE06-D3(BJ)": -0.55, "rev-vdW-DF2": -0.59, "RPBE": -0.18, "ωB97M-V on a cluster": -0.68}, "agreement": "The slab's 3 methods with dispersion agree on the sign, and span 0.08 eV, or 13% of r²SCAN+rVV10's value. RPBE, without dispersion, has the same sign as r²SCAN+rVV10.", "zero_point_term_to_add_eV": {"r²SCAN+rVV10": 0.05}}], "rate_constants": {"about": "log₁₀ of rates in s⁻¹ over one saddle at one site, by harmonic transition-state theory. Each takes its method's energies, and r²SCAN+rVV10's quantum vibrations of the atoms that the zero-point terms cover, with those under 50 cm⁻¹ raised to that. The spread is that of the methods with dispersion. It isn't the whole error, since tunnelling, other paths, anharmonic motion and the other atoms' entropy are left out. None is given where a barrier is too low for the theory, or from a molecule that the method binds by under 3kT. They haven't been checked against measurements, and aren't rates of growth or etching.", "tables": [{"of": "From the gas over the saddle. It's for a free site and an ideal gas at 1 Torr, and holds while adsorbed molecules mostly desorb again. None is given where they would mostly fill the site.", "rates": [{"celsius": 25, "log10_per_second": {"r²SCAN+rVV10": -27.5, "CCSD(T) on a cluster": -33.3, "HSE06-D3(BJ)": -28.6, "rev-vdW-DF2": -25.6, "RPBE": -36.1, "ωB97M-V on a cluster": -32.0}, "spread_in_decades": 7.7}, {"celsius": 250, "log10_per_second": {"r²SCAN+rVV10": -14.5, "CCSD(T) on a cluster": -17.8, "HSE06-D3(BJ)": -15.1, "rev-vdW-DF2": -13.4, "RPBE": -19.3, "ωB97M-V on a cluster": -17.0}, "spread_in_decades": 4.4}, {"celsius": 600, "log10_per_second": {"r²SCAN+rVV10": -7.4, "CCSD(T) on a cluster": -9.3, "HSE06-D3(BJ)": -7.7, "rev-vdW-DF2": -6.7, "RPBE": -10.3, "ωB97M-V on a cluster": -8.9}, "spread_in_decades": 2.6}]}, {"of": "From the path's start over the saddle. The molecule can desorb instead, so this doesn't rank gases by how readily they react.", "rates": [{"celsius": 25, "log10_per_second": {"r²SCAN+rVV10": -21.8, "CCSD(T) on a cluster": -27.6, "HSE06-D3(BJ)": -23.2, "rev-vdW-DF2": -19.8, "RPBE": null, "ωB97M-V on a cluster": -26.3}, "spread_in_decades": 7.8}, {"celsius": 250, "log10_per_second": {"r²SCAN+rVV10": -7.4, "CCSD(T) on a cluster": -10.7, "HSE06-D3(BJ)": -8.2, "rev-vdW-DF2": -6.3, "RPBE": null, "ωB97M-V on a cluster": -10.0}, "spread_in_decades": 4.4}]}, {"of": "Backwards from the path's end over the saddle.", "rates": [{"celsius": 25, "log10_per_second": {"r²SCAN+rVV10": -27.7, "CCSD(T) on a cluster": -32.6, "HSE06-D3(BJ)": -27.3, "rev-vdW-DF2": -24.9, "RPBE": -28.5, "ωB97M-V on a cluster": -32.9}, "spread_in_decades": 8.0}, {"celsius": 250, "log10_per_second": {"r²SCAN+rVV10": -10.2, "CCSD(T) on a cluster": -13.0, "HSE06-D3(BJ)": -10.0, "rev-vdW-DF2": -8.7, "RPBE": -10.7, "ωB97M-V on a cluster": -13.2}, "spread_in_decades": 4.5}, {"celsius": 600, "log10_per_second": {"r²SCAN+rVV10": -0.9, "CCSD(T) on a cluster": -2.6, "HSE06-D3(BJ)": -0.8, "rev-vdW-DF2": 0.0, "RPBE": -1.2, "ωB97M-V on a cluster": -2.7}, "spread_in_decades": 2.7}]}]}, "notes": ["A separate search over sites and conformers found no product of this equation alone that lies more than 0.05 eV below this path's."], "states": {"about": "All of these are r²SCAN+rVV10's, unless a key names another method. An atom's number is its place in the cell, and a bonded neighbour is any atom within about 1.3 times the sum of the covalent radii, which at a saddle can be a mere contact. Energies count from the surface before the step, with any arriving gas far away. An imaginary wavenumber is from DFT's curvature along a direction that the optimiser's model gave, so its size is roughly a lower limit. Stiff vibrations are the harmonic ones above 1300 cm⁻¹, of the atoms around the reacting bonds alone. A slab's gap and edges are those of the whole thin slab at its k-points, surface states and underside included, so they aren't the material's own. Those points omit Γ, so they can overstate even the slab's gap, and serve only to compare states. Where a molecule has no bound empty level, its LUMO is a state of its box. The dipole is the whole cell's, and is positive where its positive end is on top. Bader's charges are left out where their basins were doubtful, and on a slab with covalent bonds between like atoms, where their signs can mislead. Hirshfeld's are on another scale, and are usually several times smaller. ", "in_order": [{"state": "the surface before the step", "is": "a minimum", "lengths_Å": {"Si49–Si46": 2.35}, "stiff_vibrations_per_cm": [2146, 2149], "bonded_neighbours_Å": {"Si46": "Si49 2.35, Si28 2.35, Si37 2.35, Si39 2.35", "Si49": "F84 1.62, Si58 2.34, Si56 2.35, Si46 2.35"}, "hirshfeld_charges_e": {"Si46": -0.01, "Si49": 0.18}, "gap_eV": {"r²SCAN+rVV10": 2.08, "HSE06-D3(BJ)": 2.51}, "band_edges_from_the_vacuum_eV": {"r²SCAN+rVV10": {"highest_filled": -5.45, "lowest_empty": -3.37}, "HSE06-D3(BJ)": {"highest_filled": -5.7, "lowest_empty": -3.18}}, "dipole_e_Å": -0.1}, {"state": "the arriving gas", "is": "a molecule of HCl", "lengths_Å": {"Cl85–H86": 1.28}, "stiff_vibrations_per_cm": [2979], "bonded_neighbours_Å": {"Cl85": "H86 1.28", "H86": "Cl85 1.28"}, "hirshfeld_charges_e": {"Cl85": -0.11, "H86": 0.11}, "homo_lumo_gap_eV": {"r²SCAN+rVV10": 7.79, "HSE06-D3(BJ)": 8.3}}, {"state": "the path's start", "is": "a minimum", "energy_eV": -0.23, "lengths_Å": {"Si49–Cl85": 4.91, "Si46–H86": 4.75, "Cl85–H86": 1.29, "Si49–Si46": 2.35}, "stiff_vibrations_per_cm": [2149, 2152, 2878], "bonded_neighbours_Å": {"Si46": "Si49 2.35, Si28 2.35, Si37 2.35, Si39 2.35", "Si49": "F84 1.64, Si58 2.34, Si56 2.34, Si46 2.35", "Cl85": "H86 1.29", "H86": "Cl85 1.29"}, "hirshfeld_charges_e": {"Si46": -0.01, "Si49": 0.17, "Cl85": -0.1, "H86": 0.09}, "gap_eV": {"r²SCAN+rVV10": 2.08, "HSE06-D3(BJ)": 2.51}, "dipole_e_Å": -0.28}, {"state": "the saddle", "is": "a saddle", "energy_eV": 1.85, "lengths_Å": {"Si49–Cl85": 2.69, "Si46–H86": 1.95, "Cl85–H86": 1.5, "Si49–Si46": 2.87}, "angles_deg": {"H86–Cl85–Si49": 45, "Si46–Si49–Cl85": 75, "Cl85–H86–Si46": 162, "Si49–Si46–H86": 42}, "imaginary_wavenumber_per_cm": 510, "stiff_vibrations_per_cm": [2154, 2155], "bonded_neighbours_Å": {"Si46": "Si39 2.38, Si37 2.38, Si28 2.39, Si49 2.87", "Si49": "F84 1.62, Si58 2.32, Si56 2.32, Si46 2.87, Cl85 2.69", "Cl85": "H86 1.50, Si49 2.69", "H86": "Cl85 1.50"}, "hirshfeld_charges_e": {"Si46": 0.01, "Si49": 0.23, "Cl85": -0.04, "H86": 0.0}, "gap_eV": {"r²SCAN+rVV10": 1.88, "HSE06-D3(BJ)": 2.32}, "dipole_e_Å": -0.27}, {"state": "the path's end", "is": "a minimum", "energy_eV": -0.63, "lengths_Å": {"Si49–Cl85": 2.07, "Si46–H86": 1.5, "Cl85–H86": 2.81, "Si49–Si46": 3.97}, "stiff_vibrations_per_cm": [2131, 2140, 2143], "bonded_neighbours_Å": {"Si46": "H86 1.50, Si28 2.34, Si39 2.35, Si37 2.35", "Si49": "F84 1.61, Cl85 2.07, Si58 2.37, Si56 2.37", "Cl85": "Si49 2.07", "H86": "Si46 1.50"}, "hirshfeld_charges_e": {"Si46": 0.06, "Si49": 0.27, "Cl85": -0.08, "H86": -0.09}, "gap_eV": {"r²SCAN+rVV10": 2.11, "HSE06-D3(BJ)": 2.54}, "dipole_e_Å": -0.26}]}, "structures": {"about": "Positions in Å of the reacting groups and the atoms that hold them, with the vacuum along +z. The minima and saddles are r²SCAN+rVV10's. The slab is periodic in its plane, so two bonded atoms may be printed a cell apart.", "the path's start": "Si28 5.77 4.08 11.04; Si37 3.84 1.35 12.96; Si39 7.69 1.35 12.96; Si46 5.76 2.71 12.94; Si49 5.77 4.10 14.83; Si56 3.84 5.43 14.87; Si58 7.69 5.43 14.87; F84 5.77 3.14 16.16; Cl85 5.68 0.82 18.49; H86 5.71 1.74 17.60", "the saddle": "Si28 5.77 4.07 11.12; Si37 3.86 1.36 13.02; Si39 7.67 1.36 13.02; Si46 5.77 2.78 13.13; Si49 5.77 4.63 15.33; Si56 3.70 5.57 14.85; Si58 7.84 5.57 14.84; F84 5.77 4.95 16.92; Cl85 5.77 2.21 16.49; H86 5.77 2.71 15.08", "the path's end": "Si28 5.77 4.08 11.01; Si37 3.84 1.34 12.96; Si39 7.69 1.34 12.96; Si46 5.77 2.68 12.88; Si49 5.77 5.08 16.04; Si56 3.71 5.63 15.00; Si58 7.82 5.63 15.00; F84 5.77 6.04 17.33; Cl85 5.77 3.17 16.83; H86 5.77 3.60 14.05"}, "run_times": ["search for the step's paths with the learned potential PET-MAD and D3(BJ) (86 atoms): 483 s on 16 vCPUs (AMD EPYC).", "starts for a second search with the learned potential PET-MAD and D3(BJ) (86 atoms): 342 s on 8 vCPUs (AMD EPYC).", "searches for saddles and their ends with a learned potential, and not DFT (86 atoms): 52 s on one shared H100.", "single points on a second search's paths with the learned potential PET-MAD and D3(BJ) (86 atoms): 30 s on 4 vCPUs (AMD EPYC).", "search for the lowest product with the learned potential PET-MAD and D3(BJ) (86 atoms): 223 s on 16 vCPUs (AMD EPYC).", "first guesses at the step's saddles with the learned potential PET-MAD and D3(BJ) (86 atoms): 207 s on 16 vCPUs (AMD EPYC).", "relaxations with a learned potential, and not DFT (86 atoms): 41 s on one shared H100.", "checks of the proposed structures with the learned potential PET-MAD and D3(BJ) (86 atoms): 20 s on 8 vCPUs (AMD EPYC).", "single points of a molecule or a capped cluster in HSE06-D3(BJ), ωB97M-V, r²SCAN+rVV10, in a triple-zeta basis, in PySCF, 5 runs (2 to 25 atoms): 6 to 343 s each on 8 vCPUs (AMD EPYC).", "CCSD(T) of a molecule or a capped cluster in a triple-zeta basis, with MP2 in a quadruple-zeta one, in PySCF, 4 runs (23 to 25 atoms): 626 to 1,688 s each on 16 vCPUs (AMD EPYC).", "CCSD(T) of a molecule or a capped cluster in a triple-zeta basis, with MP2 in a quadruple-zeta one, in PySCF (2 atoms): 8 s on 8 vCPUs (AMD EPYC)."]}